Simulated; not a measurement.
{"title": "Cl₂ breaking its Cl–Cl bond, on bare AlN(10-10)", "sort": "an etchant's dissociation", "process": "chemical etching, by neutral molecules or atoms in a vacuum, with no ions, light or solvent", "equation": "the surface + Cl₂(g) → Cl (on 1 Al and 1 N) + Cl (on 1 Al)", "notation": "A star marks an atom that is bound to the rest of the solid, a dot a dangling bond, and (g) one molecule or atom in the gas.", "surface": "bare AlN(10-10).", "molecules": ["Cl₂, chlorine"], "series": [{"series": "A molecule breaks one of its bonds on a bare surface (the surface: bare AlN(10-10))", "what_changes": "the etchant", "here": "Cl₂"}, {"series": "A molecule breaks one of its bonds on a bare surface (the etchant: Cl₂)", "what_changes": "the surface and its site", "here": "bare AlN(10-10)"}], "method": {"slab": "The slab was cut from the bulk crystal, with 4 bilayers and a bare, relaxed back. The lowest 2 are held. For this record DFT relaxed all but the 48 held atoms of the slab's 96 (Al₄₈N₄₈), in a periodic cell of 10.56 by 9.95 Å at 118° (0.93 nm²) that is 25 Å high.", "dft": "Plane-wave PAW DFT, with a cutoff of 510 eV (around which the plane waves fade out), the Γ point alone, Gaussian smearing of 0.01 eV and a dipole correction. Each gas is one molecule in a box, at the same cutoff. Structures were converged on r²SCAN+rVV10's own forces, to 0.03 eV/Å unless a doubt says otherwise, by our optimiser, in which a learned potential only chooses the next point. Each energy is then a single point with a search for lower electronic states, magnetic ones included. The values in HSE06-D3(BJ), rev-vdW-DF2, RPBE and ωB97M-V are such single points on r²SCAN+rVV10's structures, and not those methods' own minima or saddles. RPBE has no dispersion term, so can put a state that dispersion binds, as it does a large adsorbed molecule, far too high.", "search": "Paths were searched with the potential PET-MAD (PET-MAD-S 1.6, learned from r²SCAN without spin), with D3(BJ) added. From 3 choices of reacting atoms it relaxed 101 poses with the bonds half made, tried to climb from 9 of them to saddles, and drove the bonds from 10 other starts, and found 11 paths, repeats included. One of the lowest paths was then tried in DFT. A lower path, or another reaction altogether, may exist. Any barrier between the gas and the path's start wasn't searched for in DFT. Beside those counts, a second search from 28 new starts, with another learned potential, offered DFT no further path. The lowest product was sought from poses of the whole gas, and then by 412 relaxations in another learned potential, with the fragments set down at random sites or as in like cases' products. DFT relaxed 3 of the forms that those searches gave. The times that are listed leave out those searches' runs on the potentials.", "zero_point_terms": "They are harmonic, from the vibrations of 11 atoms at and around the reacting bonds, with all the others held."}, "known_errors": ["This sort of step hasn't been checked against measurements. Where 17 saddles from the same search were set against experiments, mostly for small molecules on silicon and metals, r²SCAN+rVV10's energy from the gas was off by 0.38 eV on average (70% of their mean size), and too low in 16.", "In a random 44 steps with a whole barrier, a harder search from another seed moved that by a mean 0.04 eV (3%), and lowered no highest saddle by over 0.05 eV, but in two it found only a barrier 0.3 or 0.5 eV (5 or 48%) higher. Of eight with a partial or stray path, it lowered one by 1.05 eV (75% of those barriers' mean). Of 11 with no barrier, it gave a saddle in one. ", "Energies are electronic ones, extrapolated to no smearing, with no zero-point, thermal or entropy terms and no spin–orbit coupling. They hold for this slab and coverage, and the slab's size wasn't varied for this case."], "reacting_bonds": {"mechanism_searched": "One Cl–Cl bond parts. The halves were drawn towards open atoms of the surface, but are free to end anywhere, or to part further.", "site_and_mechanism": "with Cl drawn to Al and Cl to N", "bonds_to_break": ["Cl97–Cl98"], "pairs_that_the_search_drew_together": ["Al85–Cl97", "N93–Cl98"]}, "outcome": "No barrier was found along this path. DFT followed it downhill to the reacted state. It starts 0.23 eV below the reactants apart, with the gas's nearest atom 3.7 Å from one of the surface's. The gas can also stay whole, as the adsorbed complex, and the barrier from that is unknown. The lowest product found is 2 Cl (each on 1 Al), which leaves two unpaired electrons on the surface's anions.", "values": [{"quantity": "barrier from the path's start to its end", "definition": "No saddle was found, in r²SCAN+rVV10. The other methods didn't test that.", "eV": {"r²SCAN+rVV10": 0.0}}, {"quantity": "adsorption energy", "definition": "The energy of the adsorbed complex less that of the reactants apart. It's negative where the gas binds, before it reacts. Only places near the reacting sites were searched.", "eV": {"r²SCAN+rVV10": -1.28, "HSE06-D3(BJ)": -1.11, "rev-vdW-DF2": -1.22, "RPBE": -0.78, "ωB97M-V": -0.62}, "agreement": "The slab's 4 methods with dispersion agree on the sign, and span 0.66 eV, or 52% of r²SCAN+rVV10's value. RPBE, without dispersion, has the same sign as r²SCAN+rVV10.", "zero_point_term_to_add_eV": {"r²SCAN+rVV10": 0.03}}, {"quantity": "reaction energy", "definition": "The energy of the path's end less that of the reactants apart. It's negative where the step releases energy. The product is the minimum in which this path ends, and may not be the lowest.", "eV": {"r²SCAN+rVV10": -3.23, "HSE06-D3(BJ)": -3.25, "rev-vdW-DF2": -2.91, "RPBE": -2.27, "ωB97M-V": -3.15}, "agreement": "The slab's 4 methods with dispersion agree on the sign, and span 0.34 eV, or 11% of r²SCAN+rVV10's value. RPBE, without dispersion, has the same sign as r²SCAN+rVV10.", "zero_point_term_to_add_eV": {"r²SCAN+rVV10": 0.02}}, {"quantity": "reaction energy to the lowest product found", "definition": "The energy of the same bond's splitting, to the lowest product of a separate search over sites and conformers, which a learned potential proposed and DFT relaxed. No path to that product was calculated. This case's series take this value. In it Cl97 is bonded to Al85; Cl98 is bonded to Al86.", "eV": {"r²SCAN+rVV10": -4.19, "HSE06-D3(BJ)": -4.0, "rev-vdW-DF2": -3.47, "RPBE": -3.05, "ωB97M-V": -3.75}, "agreement": "The slab's 4 methods with dispersion agree on the sign, and span 0.72 eV, or 17% of r²SCAN+rVV10's value. RPBE, without dispersion, has the same sign as r²SCAN+rVV10."}], "states": {"about": "All of these are r²SCAN+rVV10's, unless a key names another method. An atom's number is its place in the cell, and a bonded neighbour is any atom within about 1.3 times the sum of the covalent radii, which at a saddle can be a mere contact. Energies count from the surface before the step, with any arriving gas far away. A slab's gap and edges are those of the whole thin slab at its k-points, surface states and underside included, so they aren't the material's own. Where a molecule has no bound empty level, its LUMO is a state of its box. The dipole is the whole cell's, and is positive where its positive end is on top.", "in_order": [{"state": "the surface before the step", "is": "a minimum", "bonded_neighbours_Å": {"Al85": "N91 1.76, N81 1.83, N79 1.83", "N93": "Al87 1.76, Al76 1.83, Al78 1.83"}, "bader_charges_e": {"Al85": 2.43, "N93": -2.42}, "gap_eV": {"r²SCAN+rVV10": 3.15, "HSE06-D3(BJ)": 3.91}, "band_edges_from_the_vacuum_eV": {"r²SCAN+rVV10": {"highest_filled": -5.82, "lowest_empty": -2.67}, "HSE06-D3(BJ)": {"highest_filled": -6.32, "lowest_empty": -2.42}}, "dipole_e_Å": 0.0}, {"state": "the arriving gas", "is": "a molecule of Cl₂", "lengths_Å": {"Cl97–Cl98": 1.99}, "bonded_neighbours_Å": {"Cl97": "Cl98 1.99", "Cl98": "Cl97 1.99"}, "bader_charges_e": {"Cl97": 0.0, "Cl98": 0.0}, "homo_lumo_gap_eV": {"r²SCAN+rVV10": 3.47, "HSE06-D3(BJ)": 4.75}}, {"state": "the adsorbed complex", "is": "a minimum off the path, the lowest that was found with the gas whole, which may lie at another site", "energy_eV": -1.28, "lengths_Å": {"Cl97–Cl98": 2.24, "Cl97–Al85": 2.24, "Cl97–N91": 2.27}, "bonded_neighbours_Å": {"Al85": "N91 1.83, N79 1.84, N81 1.84, Cl97 2.24", "N91": "Al85 1.83, Al74 1.84, Al76 1.84", "Cl97": "Al85 2.24, Cl98 2.24", "Cl98": "Cl97 2.24"}, "bader_charges_e": {"Al85": 2.49, "N91": -2.05, "Cl97": -0.23, "Cl98": -0.28, "sum over the atoms from the gas": -0.51}, "gap_eV": {"r²SCAN+rVV10": 2.47, "HSE06-D3(BJ)": 3.34}, "dipole_e_Å": -0.53}, {"state": "the path's start", "is": "no minimum, but the point from which DFT's free relaxation began, as the potential's search placed it", "energy_eV": -0.23, "lengths_Å": {"Cl97–Cl98": 1.99, "Al85–Cl97": 4.04, "N93–Cl98": 3.8}}, {"state": "the path's end", "is": "a minimum", "energy_eV": -3.23, "lengths_Å": {"Cl97–Cl98": 3.28, "Al85–Cl97": 5.27, "N93–Cl98": 3.37}, "bonded_neighbours_Å": {"Al85": "N91 1.76, N81 1.84, N79 1.84", "N93": "Al78 1.81, Al76 1.81, Al87 1.84", "Cl97": "N94 1.81, Al88 2.30", "Cl98": "Al87 2.16"}, "bader_charges_e": {"Al85": 2.44, "N93": -2.43, "Cl97": -0.18, "Cl98": -0.85, "sum over the atoms from the gas": -1.04}, "gap_eV": {"r²SCAN+rVV10": 2.47, "HSE06-D3(BJ)": 3.55}, "dipole_e_Å": -0.27, "other_bonds_since_the_reactants": "Al87–Cl98, Al88–Cl97 and N94–Cl97 formed"}]}, "structures": {"about": "Positions in Å of the reacting groups and the atoms that hold them, with the vacuum along +z. The minima and saddles are r²SCAN+rVV10's. The slab is periodic in its plane, so two bonded atoms may be printed a cell apart.", "the path's start": "Al76 -1.94 10.23 14.10; Al78 0.80 11.69 14.09; N79 -3.23 6.05 14.02; N81 -0.49 7.51 14.02; Al85 -2.21 7.44 14.66; Al87 0.53 8.90 14.67; Al88 -1.81 13.28 14.66; N91 -3.04 8.98 14.86; N93 -0.30 10.44 14.86; N94 2.05 6.05 14.87; Cl97 -0.72 8.72 18.19; Cl98 -1.69 10.44 18.39", "the path's end": "Al76 -1.96 10.18 14.04; Al78 0.84 11.68 14.04; N79 -3.21 6.05 14.03; N81 -0.46 7.55 14.04; Al85 -2.18 7.43 14.69; Al87 0.50 8.95 14.95; Al88 -1.63 12.94 14.70; N91 -3.03 8.96 14.85; N93 -0.36 10.57 14.80; N94 2.14 5.88 14.74; Cl97 2.37 5.44 16.48; Cl98 0.84 8.31 16.98"}, "run_times": ["search for the step's paths with the learned potential PET-MAD and D3(BJ) (98 atoms): 582 s on 16 vCPUs (Intel Xeon).", "starts for a second search with the learned potential PET-MAD and D3(BJ) (98 atoms): 219 s on 8 vCPUs (AMD EPYC).", "searches for saddles and their ends with a learned potential, and not DFT (98 atoms): 14 s on one shared H100.", "r²SCAN+rVV10 relaxation, with the learned potential PET-MAD choosing the steps, 6 runs (96 to 98 atoms): 19 to 87 s each on 16 vCPUs (AMD EPYC, AMD EPYC 9755, Intel Xeon 6975P-C).", "r²SCAN+rVV10 single point, with a search for lower electronic states, 8 runs (96 to 98 atoms): 24 to 147 s each on 16 vCPUs (AMD EPYC, AMD EPYC 9755, Intel Xeon 6975P-C).", "r²SCAN+rVV10 relaxation of a molecule in the DFT code, with the learned potential PET-MAD choosing the steps (2 atoms): 10 s on 8 vCPUs (AMD EPYC).", "r²SCAN+rVV10 single point of a molecule in the DFT code, with a search for lower electronic states (2 atoms): 13 s on 8 vCPUs (AMD EPYC).", "r²SCAN+rVV10 search for saddles and their ends in the DFT code, with the learned potential PET-MAD choosing the steps (98 atoms): 93 s on 16 vCPUs (AMD EPYC).", "rev-vdW-DF2 single point, with a search for lower electronic states, 2 runs (96 to 98 atoms): 17 to 49 s each on 16 vCPUs (AMD EPYC, Intel Xeon 6975P-C).", "RPBE single point, with a search for lower electronic states, 2 runs (96 to 98 atoms): 11 to 56 s each on 16 vCPUs (AMD EPYC, Intel Xeon Platinum 8488C).", "HSE06-D3(BJ) single point, with a search for lower electronic states (98 atoms): 16 s on one H100.", "ωB97M-V single point, with a search for lower electronic states (98 atoms): 16 s on one H100.", "rev-vdW-DF2 single point of a molecule in the DFT code, with a search for lower electronic states (2 atoms): 9 s on 8 vCPUs (AMD EPYC).", "RPBE single point of a molecule in the DFT code, with a search for lower electronic states (2 atoms): 5 s on 8 vCPUs (AMD EPYC).", "HSE06-D3(BJ) single point of a molecule in the DFT code, with a search for lower electronic states (2 atoms): 9 s on 8 vCPUs (AMD EPYC).", "ωB97M-V single point of a molecule in the DFT code, with a search for lower electronic states (2 atoms): 19 s on 8 vCPUs (AMD EPYC).", "HSE06-D3(BJ) single point, with a search for lower electronic states (96 atoms): 11 s on one H200.", "ωB97M-V single point, with a search for lower electronic states (96 atoms): 17 s on one H200.", "rev-vdW-DF2 single points on 2 structures in the DFT code, with a search for lower electronic states (98 atoms): 41 s on 16 vCPUs (AMD EPYC).", "RPBE single points on 2 structures in the DFT code, with a search for lower electronic states (98 atoms): 24 s on 16 vCPUs (AMD EPYC).", "HSE06-D3(BJ) single points on 2 structures in the DFT code, with a search for lower electronic states (98 atoms): 19 s on one H200.", "ωB97M-V single points on 2 structures in the DFT code, with a search for lower electronic states (98 atoms): 30 s on one H200.", "r²SCAN+rVV10 force constants by finite differences in the DFT code, 3 runs (96 to 98 atoms): 400 to 567 s each on 16 vCPUs (AMD EPYC 9755).", "r²SCAN+rVV10 force constants by finite differences in the DFT code (2 atoms): 23 s on 8 vCPUs (AMD EPYC)."]}